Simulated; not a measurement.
{"step": "SiCl2N(C(CH3)(NCH3))(CH3)* → Me-amd* + SiCl2*", "abbreviations": {"Me-amd": "N,N'-dimethylacetamidinate, C4H9N2"}, "face": "CsCl-type RuSi(110)", "about": "Part of a network of reactions for the thermal atomic layer deposition of RuSi on itself. The slab was cut from the crystal at rev-vdW-DF2's lattice (a = 2.931 Å), and is 6.3 Å thick, with its lowest 50% of atoms held and Ru and Si outermost. In rev-vdW-DF2 it had the lowest surface energy of 8 endings of 5 low-index faces that aren't polar, each in its smallest cell, at chemical potentials midway between those of the film's equilibria with its two neighbouring solids. In rev-vdW-DF2's tests of this slab with Cl, CO and an adatom, a finer k-mesh than the energies' moved an energy of adsorption by up to 0.03 eV (1.5%), a wider cell (where the site was the same) by 0.02 eV (1.1%), and more held layers by 0.04 eV (2.2%), where the percentages are of those energies' mean size. The film is taken to be this form of the crystal, though it may grow in another, or be amorphous.", "method": "Plane-wave PAW DFT in our DFT code. rev-vdW-DF2 made the structures and vibrations, from starts that learned potentials proposed, and r²SCAN+rVV10, optB88-vdW and RPBE are single points on those structures. optB88-vdW is close kin to rev-vdW-DF2, so their agreement shows little, and RPBE has no dispersion, so it binds large fragments too weakly. A star marks what is adsorbed. Each fragment is alone in its cell on a clean face, where a film that grows is crowded and rough. Energies are electronic, with no zero-point energy unless they say so. The slab is Ru32Si32, with its lowest 32 atoms held, in a cell of 0.97 nm² by 25 Å, with a dipole correction. Its k-mesh is 2×2 shifted for structures and 3×3 for energies, which are extrapolated from a Gaussian smearing of 0.2 eV. Each energy had a search for lower electronic states. rev-vdW-DF2's also tested for a magnet, and the other methods have spin only where it found one. Wavenumbers are with the slab held still, so by the reduced mass the stretch of a bond to one of its atoms is too low, by up to about half where that atom is much the lighter. Reactants and products are each at their lowest found, and apart, from runs that aren't among those timed here. Atoms count as bonded within 1.22 times the sum of their covalent radii plus 0.1 Å, and hollows of different stacking aren't told apart.", "search": "The learned potential PET-MAD began 18 scans and 40 guesses with the bonds half made, and refined the lowest, which it also tried at 24 other places. Another learned potential climbed from 32 copies of the lowest tops. DFT tried 4 of the lowest paths, and a lower one may exist. Moves between sites and conformers are taken to be faster than the step. One calculator jumped between all these structures, which is the likely cause of any warning on its trajectory's energy.", "known_errors": ["Against 15 barriers of small molecules on Ru, Rh, Ir and NiAl, derived from measurements (three are those of functionals that match molecular beams, one of them RPBE), the mean absolute error was 0.41 eV (46% of the mean size) in rev-vdW-DF2, 0.50 (55%) in r²SCAN+rVV10, 0.35 (39%) in optB88-vdW and 0.16 (18%) in RPBE. On average rev-vdW-DF2 put the 7 from the gas 0.56 eV (77%) too low, the 5 splittings on the surface 0.29 eV (31%) too low and the 3 recombinations 0.28 eV (22%) too high. In rev-vdW-DF2, 29 differences between them of over 0.2 eV (0.87 on average) were 58% off, and 86% had the right sign. So rev-vdW-DF2 missed our pass mark (0.2 eV and 25%, with differences under 50% off and 85% right in sign). RPBE met it. Trends between faces are barely tested. No measured case had a halogen, a precursor or a large ligand, or was on Mo or a silicide.", "A random 162 steps were searched again on PET-MAD alone, about three times as hard and from another seed. In rev-vdW-DF2 its top was over 0.1 eV lower (about 14% of a typical barrier) in 24, and that much higher in 11. Only 10 of the lower ones were converged saddles that lead to the products, and those were at most 0.5 eV lower.", "As a test of the program alone, VASP made r²SCAN+rVV10 single points on the same structures for 1099 steps of smaller fragments without spin. Its barriers differed from our DFT code's by a mean 0.004 eV (0.6% of their mean size), and by at most 0.03."], "outcome": "The top is a saddle that was converged on DFT's forces, with a negative curvature along its mode. DFT relaxations from its two sides gave the structures before and after it. Those could stop at 0.05 eV/Å, so either may be a shelf and no true minimum.", "top_above_the_reactants_eV": {"rev-vdW-DF2": 0.39, "r²SCAN+rVV10": 0.5, "optB88-vdW": 0.45, "RPBE": 0.5, "range": "0.11 eV, 24% of their mean size (0.11 eV without RPBE)"}, "reaction_energy_eV": {"rev-vdW-DF2": 0.11, "r²SCAN+rVV10": 0.13, "optB88-vdW": 0.34, "RPBE": 0.08, "range": "0.26 eV, 158% of their mean size (0.23 eV without RPBE)", "signs": "agree"}, "rates": {"about": "By transition-state theory, at kT/h over the highest in free energy of the top and the two sides, with no tunnelling, diffusion or count of equivalent paths. Where two fragments meet, a constant is per site, and is to be multiplied by both coverages. The adsorbate's atoms vibrate harmonically on a rigid slab, with imaginary modes and those under 50 cm⁻¹ raised to that, which understates the entropy of what is loosely bound.", "°C": [200, 300, 400], "forward": {"rev-vdW-DF2_zero_point_change_to_the_top_eV": -0.02, "rev-vdW-DF2_prefactor_over_the_top_at_300_°C_per_s": "4.8e+12", "log10_rate_constant_per_s": {"rev-vdW-DF2": [8.8, 9.5, 10.0], "r²SCAN+rVV10": [7.6, 8.5, 9.1], "optB88-vdW": [8.2, 9.0, 9.5], "RPBE": [7.6, 8.5, 9.1], "range": [1.2, 1.0, 0.9], "range_without_RPBE": [1.2, 1.0, 0.9]}}, "backward": {"rev-vdW-DF2_zero_point_change_to_the_top_eV": 0.01, "rev-vdW-DF2_prefactor_over_the_top_at_300_°C_per_s": "1.2e+12", "log10_rate_constant_per_s": {"rev-vdW-DF2": [9.0, 9.5, 9.9], "r²SCAN+rVV10": [8.0, 8.7, 9.2], "optB88-vdW": [10.9, 11.1, 11.2], "RPBE": [7.4, 8.3, 8.8], "range": [3.5, 2.8, 2.4], "range_without_RPBE": [2.9, 2.4, 2.0]}}}, "in_rev-vdW-DF2": {"apart": {"SiCl2N(C(CH3)(NCH3))(CH3)*": "N to 1 Si; Si to 1 Ru", "Me-amd*": "N to 1 Ru (×2)", "SiCl2*": "Si to 2 Ru and 2 Si"}, "along_the_path": {"before": {"eV_against_the_top_on_the_structures_mesh": -0.28, "parting_N11–Si16_Å": 1.95, "bonded": "N to 1 Ru; N to 1 Si; Si to 1 Ru and 1 Si"}, "top": {"eV_against_the_top_on_the_structures_mesh": 0.0, "parting_N11–Si16_Å": 2.78, "bonded": "N to 1 Ru; N to 1 Si; Si to 1 Ru"}, "after": {"eV_against_the_top_on_the_structures_mesh": -0.62, "parting_N11–Si16_Å": 3.99, "bonded": "N to 1 Ru; N to 1 Si; Si to 2 Ru and 1 Si"}}, "at_the_top": {"bonds_to_the_slab_Å": {"N5–Ru(s)": [2.16], "N11–Si(s)": [1.88], "Si16–Ru(s)": [2.24]}, "own_bonds_Å": {"C1–N5": 1.46, "N5–C6": 1.32, "C6–C7": 1.51, "C6–N11": 1.37, "N11–C12": 1.47, "Si16–Cl17": 2.09, "Si16–Cl18": 2.09}, "bader_charge_e": -0.41, "bader_charges_e": {"C1": 0.32, "N5": -1.09, "C6": 1.01, "C7": 0.02, "N11": -1.38, "C12": 0.31, "Si16": 1.67, "Cl17": -0.74, "Cl18": -0.73}, "work_function_eV": {"clean": 5.14, "with_it": 3.97}, "d_band_centre_of_the_bonded_atoms_when_clean_eV": -1.33, "largest_move_of_a_slab_atom_Å": 0.49, "wavenumbers_cm-1": "71i 31 48 61 80 109 124 127 134 136 176 179 229 243 249 260 284 328 384 465 483 529 532 560 622 807 950 1006 1021 1081 1090 1103 1122 1151 1321 1355 1374 1406 1410 1421 1423 1437 1443 1470 1530 2897 2906 2945 2954 2964 3014 3015 3021 3082", "structure_Å": "C1 0.00 0.00 2.87; H2 -1.00 0.46 2.75; H3 0.73 0.67 2.38; H4 0.27 -0.05 3.93; N5 0.05 -1.30 2.19; C6 0.14 -2.39 2.93; C7 -0.19 -2.42 4.40; H8 -0.84 -3.28 4.61; H9 0.72 -2.53 5.01; H10 -0.71 -1.52 4.72; N11 0.55 -3.56 2.35; C12 0.36 -4.83 3.07; H13 -0.70 -5.11 3.10; H14 0.90 -5.62 2.52; H15 0.77 -4.79 4.09; Si16 3.32 -3.38 2.23; Cl17 3.33 -1.66 3.42; Cl18 3.68 -4.86 3.66; Ru(s) 0.00 -1.26 0.03; Si(s) 0.73 -3.62 0.48; Ru(s) 3.28 -3.56 0.00"}}, "notes_on_the_results": {"doubts": ["The minimum just after the top lies 0.30 eV below the products apart, so the way back from there is that much higher."]}, "run_times": ["a search for a fragment's poses with the learned potential PET-MAD (82 atoms): 646 s on 16 vCPUs (AMD EPYC).", "a search for a step's saddles with the learned potential PET-MAD (82 atoms): 644 s on 16 vCPUs (Intel Xeon).", "rev-vdW-DF2 search for a saddle and its ends in our DFT code, with the learned potential PET-MAD choosing the steps, 2 runs (82 atoms): 944 to 1,737 s each on 16 vCPUs (Intel Xeon).", "rev-vdW-DF2 relaxation of a slab in our DFT code (64 atoms): 22 s on 16 vCPUs (AMD EPYC).", "rev-vdW-DF2 single point on a slab in our DFT code, with a search for lower electronic states, 3 runs (64 to 82 atoms): 13 to 237 s each on 16 vCPUs (AMD EPYC).", "r²SCAN+rVV10 single point on a slab in our DFT code, with a search for lower electronic states, 2 runs (64 to 82 atoms): 79 to 87 s each on 16 vCPUs (AMD EPYC).", "optB88-vdW single point on a slab in our DFT code, with a search for lower electronic states, 2 runs (64 to 82 atoms): 22 to 36 s each on 16 vCPUs (AMD EPYC).", "RPBE single point on a slab in our DFT code, with a search for lower electronic states, 2 runs (64 to 82 atoms): 19 to 77 s each on 16 vCPUs (AMD EPYC, Intel Xeon).", "searches for saddles and their ends with a learned potential, and not DFT (82 atoms): 31 s on one shared H100.", "rev-vdW-DF2 force constants of an adsorbate by finite differences in our DFT code, 3 runs (82 atoms): 536 to 1,510 s each on 16 vCPUs (Intel Xeon)."]}